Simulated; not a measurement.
{"formula": "C10H10F2O6", "space_group": "P-1", "property": "refractive index and optical absorption", "method": {"name": "r²SCAN+rVV10 by independent particles, moved to HSE06's gap, without excitons, local fields, phonons or spin–orbit coupling", "program": "dft", "known_error": "In our tests on three crystals of molecules or rare-gas atoms the refractive index was 6 to 9% too high, partly because their relaxed cells are denser than the measured ones."}, "notes": ["The onsets rest on HSE06's gap, which is too narrow in such crystals, and leave out excitons, which lower a real edge and so take back much of that error, or reverse it. In our two tests, that gap lay 0.3 and 0.4 eV above the measured edge of absorption.", "Coordinates of k are in the reciprocal axes of the conventional cell.", "The remaining notes are on the crystal's structure and ground state.", "In a crystal of molecules, the gap in r²SCAN+rVV10 was typically 35 to 45% narrower than by G₀W₀ in our tests."], "values": {"refractive_index_at_long_wavelengths": 1.59, "electronic_permittivity": 2.53, "refractive_index_at_589_nm": 1.61, "refractive_index_at_589_nm_by_polarisation": {"at 32° from b": 1.55, "at 23° from c": 1.62, "at 44° from a": 1.64}, "birefringence_at_long_wavelengths": 0.078, "birefringence_at_589_nm": 0.083, "abbe_number": 56, "onset_of_direct_absorption_at_1_per_μm_eV": 6.15, "onset_above_band_gap_eV": 0.05, "onset_of_direct_absorption_at_10_per_μm_eV": 6.16, "direct_absorption_at_589_nm_per_μm": 0, "efficiency_of_an_ideal_solar_cell_0.5_μm_thick_by_direct_absorption_percent": 0.0}, "structure": {"cell": {"a": 7.257, "b": 7.378, "c": 9.942, "alpha": 76.73, "beta": 77.93, "gamma": 87.95}, "sites": [["C", "2i", 0.0602, 0.3359, 0.2465], ["C", "2i", 0.0659, 0.986, 0.7409], ["C", "2i", 0.1149, 0.7807, 0.7446], ["C", "2i", 0.1811, 0.0832, 0.8111], ["C", "2i", 0.1844, 0.5782, 0.3229], ["C", "2i", 0.2139, 0.6927, 0.8657], ["C", "2i", 0.2324, 0.9534, 0.5248], ["C", "2i", 0.3276, 0.4849, 0.4049], ["C", "2i", 0.3234, 0.0042, 0.8675], ["C", "2i", 0.3819, 0.8069, 0.8705], ["H", "2i", 0.0852, -0.0033, 0.2257], ["H", "2i", 0.1131, 0.688, 0.3696], ["H", "2i", 0.1464, 0.2276, 0.8103], ["H", "2i", 0.2461, 0.6312, 0.2115], ["H", "2i", 0.2646, 0.4382, 0.5167], ["H", "2i", 0.3922, 0.3671, 0.3648], ["H", "2i", 0.4067, 0.0833, 0.9136], ["H", "2i", 0.4378, 0.5873, 0.3939], ["H", "2i", 0.4327, 0.3312, 0.0344], ["H", "2i", 0.492, 0.8039, 0.7772], ["O", "2i", 0.0285, 0.4508, 0.3319], ["O", "2i", 0.1132, 0.066, 0.5881], ["O", "2i", 0.205, 0.3205, 0.1645], ["O", "2i", 0.2487, 0.7887, 0.6155], ["O", "2i", 0.3129, 0.9902, 0.4037], ["O", "2i", 0.4474, 0.7256, 0.9946], ["F", "2i", 0.0856, 0.6742, 0.9894], ["F", "2i", 0.2688, 0.5174, 0.853]], "relaxed_in": "r²SCAN+rVV10", "starting_structure": "a measured one from the Crystallography Open Database"}, "ground_state": {"method": "r²SCAN+rVV10", "program": "dft", "energy_above_hull_meV_per_atom": 267, "magnetic_order": "none"}, "notes_on_the_results": {"notes": ["Every transition is moved up by 1.19 eV, which makes the least direct gap 6.15 eV, as in HSE06. The band gap in HSE06 is 6.09 eV, and without phonons nothing is absorbed between the two.", "The transition across r²SCAN+rVV10's least direct gap, at a point near k = (0.28, 0.12, 0.24), is weak: its Kane energy 2|p|²/m is 0.07 eV, as a mean over polarisations. The first transition at that point whose mean Kane energy is 1 eV or more lies 0.81 eV higher. But absorption is strong just above that gap, so the transition across the least direct gap doesn't describe the edge.", "Some polarisation reaches 1 per μm at 6.15 eV, and at 6.31 eV all of them do, a spread of 0.16 eV. The first polarisation lies at 32° from a and the last at 49° from c, 89° apart.", "Up to 13 eV, the mean ε₂, smoothed by 0.1 eV, has 5 peaks, of which the lowest in energy and the most prominent are 1.4 at 6.4 eV, 1.5 at 6.9 eV, 1.3 at 7.6 eV and 1.4 at 8.9 eV.", "The remaining notes are on the crystal's structure and ground state.", "Its volume ends 5% smaller than in the measured structure from which it began. The calculation leaves out thermal and zero-point expansion."]}, "run_times": {"this_property": ["HSE06 single point with band energies (56 atoms, 12 k-points, bands at 9 k-points): 29 s on 16 vCPUs (AMD EPYC).", "r²SCAN+rVV10 single point with independent-particle optics (56 atoms, 40 k-points, 228 bands, k·p interpolation between the k-points): 59 s on 16 vCPUs (Intel Xeon).", "r²SCAN+rVV10 single point with independent-particle optics (56 atoms, 40 k-points, 1 k-point for the optics, 88 empty bands): 55 s on 16 vCPUs (Intel Xeon).", "Together these used 38 vCPU-minutes."]}}